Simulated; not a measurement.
{"formula": "BS", "space_group": "R-3m", "property": "point defect", "of": {"defect": "N on S's site"}, "method": {"name": "r²SCAN+rVV10 supercell at one k-point, searched from several starting structures in PBEsol, corrected for its size, and set against HSE06's band edges", "program": "VASP 6.6.1, with our DFT code for the band edges and the permittivity, and pydefect 0.10.1 for the correction", "known_error": "Twenty-four acceptors' levels were 0.26 eV from measured ones on average, and mostly too deep; formation energies were 0.5 eV off for Schottky and Frenkel pairs, nearly all in halides, and a like calculation of neutral oxygen vacancies was 0.8 eV off."}, "notes": ["Charges from +1 to −1 were calculated, in a supercell of 64 atoms whose images lie 9.8 Å apart. There, at one mean-value k-point, away from Γ, VASP relaxed seven defect structures with PBEsol, and then, with r²SCAN+rVV10, the best at each charge that the defect held. A relaxation stops, often at its first step in the second functional, once it is predicted to gain under 4 meV more in the first or 8 meV in the second, and that gain is counted. One that runs out of steps may have up to 50 meV left. The size correction (after Kumagai and Oba) uses a static permittivity of 4.0 to 7.6 by axis.", "N₂ is taken as no richer than at 1000 K and 1 bar, and all else is at 0 K.", "The remaining notes are on the crystal's structure and ground state.", "The gap in r²SCAN+rVV10 is typically 20 to 30% too narrow, by our tests."], "caution": "Some of these results are doubtful; see the notes after them.", "values": {"host_band_gap_eV": 2.96, "stable_charges": [0, -1], "transition_levels": [{"charges": "0/-1", "above_valence_band_eV": 0.93, "below_conduction_band_eV": 2.03}], "formation_energy_with_fermi_level_at_valence_band_top_eV": {"+1": 3.13, "0": 2.41, "-1": 3.33}, "formation_energy_with_fermi_level_in_mid_gap_eV": 1.86, "growth_for_these_energies": {"favours_the_defect": "most", "chemical_potentials_from_elements_at_0_K_eV": {"N": -2.29, "S": -0.45}, "in_equilibrium_with": ["solid BN from the Materials Project"]}, "unpaired_electrons": {"0": 1, "-1": 0}}, "structure": {"cell": {"a": 3.05, "c": 20.446}, "sites": [["B", "6c", 0, 0, 0.0415], ["S", "6c", 0, 0, 0.251]], "relaxed_in": "r²SCAN+rVV10", "starting_structure": "a calculated one from the Open Quantum Materials Database"}, "ground_state": {"method": "r²SCAN+rVV10", "program": "our DFT code", "energy_above_hull_meV_per_atom": 0, "magnetic_order": "none"}, "notes_on_the_results": {"notes": ["Aligned by the mean electrostatic potential, HSE06's valence-band top lies 0.46 eV below r²SCAN+rVV10's, and its conduction-band bottom 0.24 eV above r²SCAN+rVV10's, whose gap is 2.26 eV with the supercell's settings. Unless it is said below, a deep level stays put while those edges move, so its depth changes by that edge's shift.", "At a charge of −1, it has 3 B at 1.54 Å, where S had 3 B at 1.95 Å, and lies 0.5 Å off the site. At a charge of 0, with one unpaired electron, it has 3 B at 1.54 Å, where S had 3 B at 1.95 Å, and lies 0.5 Å off the site.", "The following capture's numbers are only for information, and aren't settled, since its level may in truth be shallow. At a charge of 0 the defect can capture an electron from the conduction-band bottom, which frees 2.03 eV. The atoms then move, by 0.5 amu^½ Å in mass-weighted distance, and give 0.16 eV to phonons, so the emission peaks at 1.87 eV. Of that relaxation, 0.03 eV is the correction for the cell's size, mostly for the ions' polarisation beyond it. The motion and its forces are only those within the cell. By the forces that set off that motion, the phonons' mean energy is 96 meV, and so the Huang–Rhys factor is 1.7. That makes the band 0.29 eV wide at half its height in the cold, and 0.30 eV at 300 K. The two states' parabolas cross 5.4 eV up, which is the classical barrier to capture without light. Any error in HSE06's gap passes into these energies.", "At a charge of +1, where it isn't stable, the last carriers may be the band's own, which only so small a cell holds near the defect. The depth of the level (0/−1) is nearly all the valence-band top's move to HSE06's and the size correction, so it may in truth be shallow. Only the nearest neighbours are listed, so longer bonds may be left out. HSE06 often makes so wide a gap too narrow, by a few tenths of an eV or, in the widest, by over 2 eV, so levels may lie further from one edge or both than is given, and one just inside the true gap may be missed. The edges' error also passes into the formation energies of charged states, and of those with a shallow or localised carrier."]}, "run_times": {"this_property": ["Our DFT code, r²SCAN single point, 2 runs (4 atoms): 2 s (200 k-points) and 3 s (722 k-points) on 4 vCPUs (Intel Xeon 6975P-C).", "Our DFT code, r²SCAN single point with band energies, 3 runs (4 atoms): from 5 s (200 k-points, bands at 34 k-points) to 12 s (200 k-points, bands at 105 k-points) on 4 vCPUs, summing to 22 s.", "Our DFT code, HSE06 single point with band energies (4 atoms, 200 k-points, bands at 3 k-points): 14 s on 16 vCPUs (AMD EPYC).", "Our DFT code, r²SCAN DFPT Γ-point phonons, permittivity and Born charges with their ground state (4 atoms, 200 k-points, further k-points of its own for the field's response): 16 s on 4 vCPUs (AMD EPYC).", "pydefect, finite-size charge corrections, 9 runs: 2 to 3 s each on 4 vCPUs (AMD EPYC), summing to 24 s.", "Its runs, timed or not, include those on the perfect crystal, and any on an element, but not those behind its hull of competing phases."]}}